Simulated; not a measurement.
{"material": "Re(0001) on ScPO₄(100) (zircon structure)", "family": "metal films on oxides and halides", "design": {"metal": "Re(0001)", "substrate": "ScPO4(100)"}, "interface": "Re(0001) on ScPO₄(100) (zircon structure)", "metal_structure": "hcp", "model": "A clean film on a clean face, at 0 K. It is strained to a common cell with at least six of its atoms to a layer, and never to a smaller one or a multiple of that, even where the two lattices match, so it usually meets the face at many different sites. The work of adhesion is the work to part them, or twice the metal's surface energy if that is less. The contact angle follows from it by the Young–Dupré equation.", "method": "r²SCAN+rVV10 with PAW at 450 eV, in the DFT code. The learned potential PET-MAD searched for the face's reconstruction and the film's placing, and DFT relaxed the lowest that it found, with the ceramic's lower half held and the film's outer layers rigid. There is no dipole correction. Each material's crystal and surface energy, and an insulator's band edges, were calculated once beforehand, and aren't among this design's timed runs.", "check_against_measurements": {"summary": "The work of adhesion was compared with published wetting, mostly read at second hand (Harding 1970, Ogino 1973, Li 1992, Gladkikh 2015, and others). Nearly all is of liquid drops, whose works were divided by 0.78, the median ratio of the liquids' measured tensions to the calculated surface energies. On 46 pairs, changes were 0.73 J/m² off, against 0.84 for predicting none, but changes of substrate alone were no better than predicting none, and Fe, Co and Ni on silica came out about 1 J/m² too low. So the least change is supported only for a change of metal. A single contact angle, fitted to all pairs, does better, at 0.60. Pairs that reacted in the laboratory were left out, though some are allowed here, such as Ti on MgO. The angle was not scored, and the height and the barrier are unchecked. Three pairs that were found later, on Y₂O₃ and BaTiO₃, were missed by 0.4 to 0.6 J/m², and leave those figures nearly as they are. Only 16 of the listed crystals were compared, so the rest are unchecked, as are films of Sb, Bi and compounds.", "properties": {"work of adhesion": {"bar": "missed, with an error in a change of 0.73 J/m² where at most 0.45 was allowed, and 73% of signs right where 80% were needed", "least_change_taken_as_resolved": "0.8 J/m²"}}, "failed": {"a work of adhesion's change between two substrates": "an error in a change of 0.68 J/m², against a bar of 0.45 and 0.60 for predicting no change"}}, "known_limit": "The work to part is the strained film's, while the metal's surface energy is the unstrained one. The contact angle, the cap on the work of adhesion and any interface energy therefore mix the two, and may be biased where the strain changes the film's area by over 5%, as it does in this cell. The size of that bias wasn't calculated.", "work_of_adhesion_J_per_m2": 0.86, "work_to_part_J_per_m2": 0.86, "work_to_part_before_sides_relax_J_per_m2": 1.11, "work_to_part_by_PET_MAD_J_per_m2": 0.65, "given_back_as_sides_relax_J_per_m2": {"film": 0.05, "ceramic": 0.2}, "contact_angle_degrees": 137, "metal_surface_energy_J_per_m2": 3.21, "ceramic_surface_energy_mean_of_both_faces_J_per_m2": 0.94, "first_layer_above_highest_ceramic_atom_angstrom": 2.12, "first_layer_to_nearest_ceramic_atom": {"Re–O": {"least_angstrom": 2.21, "mean_angstrom": 2.82, "film_atoms": 16, "film_atoms_near_the_least": 6, "near_means_within_angstrom": 0.35}, "Re–Sc": {"least_angstrom": 3.35, "mean_angstrom": 3.73, "film_atoms": 16, "film_atoms_near_the_least": 7, "near_means_within_angstrom": 0.35}, "Re–P": {"least_angstrom": 3.34, "mean_angstrom": 3.74, "film_atoms": 16, "film_atoms_near_the_least": 7, "near_means_within_angstrom": 0.35}}, "in_the_top_angstrom_of_a_cell_of_the_bare_face": "2 O", "area_angstrom2": 114.0, "film_principal_strains": [0.0517, 0.0328], "angle_as_laid_between_film_shortest_in_plane_bond_and_face_shortest_repeat_degrees": 0.0, "k_mesh": [4, 2, 1], "electron_barrier_with_HSE06_edges_eV": 2.17, "ceramic_HSE06_gap_on_its_mesh_eV": 6.75, "barrier_range_over_the_middle_atoms_eV": 0.2, "barrier_definition": "The bulk's HSE06 conduction edge, lined up on the electrostatic potential at the slab's middle atoms, less the slab's r²SCAN+rVV10 Fermi level. The range is the span of those atoms' line-ups. That span is between single sites of a thin, relaxed slab, and isn't the mean's error. In 173 test designs the innermost atoms alone moved the mean by at most about 0.25 eV.", "bulk_HSE06_and_r2SCAN_edges_seconds_on_16_CPUs": 99, "crystals": ["ScPO₄ is indexed in I41/amd, with a = 6.565 Å, c = 5.790 Å, as DFT relaxed it. It started from the Crystallography Open Database's entry 9001949, which PET-MAD relaxed first."], "structure_relaxed_by_PET_MAD": {"cell_angstrom": [[5.79, 0.0, 0.0], [0.0, 19.695, 0.0], [0.0, 0.0, 28.546]], "elements": ["O", "O", "O", "O", "O", "O", "Sc", "Sc", "Sc", "Sc", "Sc", "Sc", "P", "P", "P", "O", "O", "O", "P", "P", "P", "O", "O", "O", "O", "O", "O", "O", "O", "O", "O", "O", "O", "O", "O", "O", "O", "O", "O", "O", "O", "O", "Sc", "Sc", "Sc", "Sc", "Sc", "Sc", "P", "P", "P", "P", "P", "P", "O", "O", "O", "O", "O", "O", "O", "O", "O", "O", "O", "O", "O", "O", "O", "O", "O", "O", "O", "O", "O", "O", "O", "O", "Sc", "Sc", "Sc", "Sc", "Sc", "Sc", "P", "P", "P", "P", "P", "P", "O", "O", "O", "O", "O", "O", "O", "O", "O", "O", "O", "O", "O", "O", "O", "O", "O", "O", "Re", "Re", "Re", "Re", "Re", "Re", "Re", "Re", "Re", "Re", "Re", "Re", "Re", "Re", "Re", "Re", "Re", "Re", "Re", "Re", "Re", "Re", "Re", "Re", "Re", "Re", "Re", "Re", "Re", "Re", "Re", "Re", "Re", "Re", "Re", "Re", "Re", "Re", "Re", "Re", "Re", "Re", "Re", "Re", "Re", "Re", "Re", "Re", "Re", "Re", "Re", "Re", "Re", "Re", "Re", "Re", "Re", "Re", "Re", "Re", "Re", "Re", "Re", "Re"], "positions_angstrom": [[3.948, 0.001, 5.501], [3.948, 6.566, 5.501], [3.948, 13.131, 5.501], [3.288, 3.282, 5.5], [3.288, 9.847, 5.5], [3.288, 16.412, 5.5], [1.54, 3.284, 6.745], [1.54, 9.849, 6.745], [1.54, 16.414, 6.745], [5.697, 0.0, 6.744], [5.697, 6.565, 6.744], [5.697, 13.13, 6.744], [2.901, 0.0, 6.591], [2.901, 6.565, 6.591], [2.901, 13.13, 6.591], [1.876, 5.397, 6.571], [1.876, 11.962, 6.571], [1.876, 18.528, 6.571], [4.336, 3.283, 6.59], [4.336, 9.848, 6.59], [4.336, 16.413, 6.59], [1.878, 1.169, 6.576], [1.878, 7.734, 6.576], [1.878, 14.299, 6.576], [5.36, 2.115, 6.573], [5.36, 8.68, 6.573], [5.36, 15.245, 6.573], [5.359, 4.452, 6.573], [5.359, 11.017, 6.573], [5.359, 17.582, 6.573], [3.805, 19.693, 7.872], [3.805, 6.563, 7.872], [3.805, 13.128, 7.872], [3.431, 3.284, 7.872], [3.431, 9.849, 7.872], [3.431, 16.414, 7.872], [0.467, 19.694, 8.785], [0.467, 6.564, 8.785], [0.467, 13.129, 8.785], [0.98, 3.283, 8.785], [0.98, 9.848, 8.785], [0.98, 16.413, 8.785], [4.342, 0.0, 9.972], [4.342, 6.565, 9.972], [4.342, 13.13, 9.972], [2.895, 3.282, 9.972], [2.895, 9.848, 9.972], [2.895, 16.413, 9.972], [5.79, 3.282, 9.972], [5.79, 9.848, 9.972], [5.79, 16.413, 9.972], [1.447, 0.0, 9.972], [1.447, 6.565, 9.972], [1.447, 13.13, 9.972], [4.815, 4.47, 9.972], [4.815, 11.035, 9.972], [4.815, 17.6, 9.972], [2.422, 5.378, 9.972], [2.422, 11.943, 9.972], [2.422, 18.508, 9.972], [4.815, 2.095, 9.972], [4.815, 8.66, 9.972], [4.815, 15.225, 9.972], [2.422, 1.187, 9.972], [2.422, 7.752, 9.972], [2.422, 14.318, 9.972], [0.962, 3.267, 11.188], [0.961, 9.864, 11.188], [0.976, 16.414, 11.167], [0.476, 0.019, 11.18], [0.487, 6.567, 11.18], [0.479, 13.111, 11.183], [3.409, 3.266, 12.108], [3.403, 9.862, 12.108], [3.358, 16.409, 12.11], [3.819, 19.754, 12.124], [3.876, 6.572, 12.074], [3.819, 13.071, 12.136], [1.478, 3.301, 13.277], [1.474, 9.838, 13.284], [1.455, 16.415, 13.218], [5.74, 19.696, 13.239], [5.819, 6.568, 13.258], [5.748, 13.133, 13.249], [2.844, 19.673, 13.308], [2.926, 6.565, 13.272], [2.852, 13.157, 13.323], [4.358, 3.315, 13.31], [4.356, 9.819, 13.307], [4.372, 16.412, 13.263], [1.885, 1.184, 13.429], [1.932, 7.738, 13.307], [1.852, 14.317, 13.249], [5.291, 2.095, 13.422], [5.383, 8.673, 13.316], [5.356, 15.232, 13.231], [1.93, 5.394, 13.284], [1.89, 11.952, 13.462], [1.846, 18.511, 13.239], [5.387, 4.46, 13.317], [5.293, 11.037, 13.408], [5.348, 17.598, 13.228], [3.82, 19.529, 14.488], [3.971, 6.557, 14.406], [3.834, 13.313, 14.5], [3.328, 3.445, 14.45], [3.328, 9.702, 14.45], [3.468, 16.409, 14.501], [4.445, 16.454, 16.527], [1.686, 16.481, 16.58], [3.241, 13.87, 16.558], [4.644, 11.542, 16.616], [0.347, 14.099, 16.578], [1.592, 11.565, 16.565], [3.18, 9.193, 16.537], [4.441, 6.595, 16.497], [0.254, 9.011, 16.561], [1.611, 6.631, 16.575], [3.177, 4.004, 16.533], [4.651, 1.671, 16.618], [0.284, 4.217, 16.556], [1.613, 1.637, 16.575], [3.242, 19.03, 16.564], [0.314, 18.853, 16.579], [3.168, 17.278, 18.618], [0.248, 17.243, 18.613], [1.716, 14.798, 18.626], [3.14, 12.347, 18.628], [4.588, 14.813, 18.59], [0.265, 12.348, 18.634], [1.694, 9.868, 18.581], [3.144, 7.429, 18.583], [4.586, 9.866, 18.612], [0.218, 7.401, 18.603], [1.697, 4.947, 18.594], [3.144, 2.504, 18.618], [4.565, 4.965, 18.567], [0.267, 2.506, 18.629], [1.711, 19.713, 18.616], [4.61, 19.713, 18.636], [4.595, 16.456, 20.821], [1.701, 16.456, 20.821], [3.148, 13.994, 20.821], [4.595, 11.532, 20.821], [0.253, 13.994, 20.821], [1.701, 11.532, 20.821], [3.148, 9.07, 20.821], [4.595, 6.608, 20.821], [0.253, 9.07, 20.821], [1.701, 6.608, 20.821], [3.148, 4.146, 20.821], [4.595, 1.684, 20.821], [0.253, 4.146, 20.821], [1.701, 1.684, 20.821], [3.148, 18.918, 20.821], [0.253, 18.918, 20.821], [3.148, 17.276, 23.046], [0.253, 17.276, 23.046], [1.701, 14.814, 23.046], [3.148, 12.352, 23.046], [4.595, 14.814, 23.046], [0.253, 12.352, 23.046], [1.701, 9.89, 23.046], [3.148, 7.429, 23.046], [4.595, 9.89, 23.046], [0.253, 7.429, 23.046], [1.701, 4.967, 23.046], [3.148, 2.505, 23.046], [4.595, 4.967, 23.046], [0.253, 2.505, 23.046], [1.701, 19.738, 23.046], [4.595, 19.738, 23.046]]}, "structure_relaxed_by_DFT": {"cell_angstrom": [[5.79, 0.0, 0.0], [0.0, 19.695, 0.0], [0.0, 0.0, 28.546]], "elements": ["O", "O", "O", "O", "O", "O", "Sc", "Sc", "Sc", "Sc", "Sc", "Sc", "P", "P", "P", "O", "O", "O", "P", "P", "P", "O", "O", "O", "O", "O", "O", "O", "O", "O", "O", "O", "O", "O", "O", "O", "O", "O", "O", "O", "O", "O", "Sc", "Sc", "Sc", "Sc", "Sc", "Sc", "P", "P", "P", "P", "P", "P", "O", "O", "O", "O", "O", "O", "O", "O", "O", "O", "O", "O", "O", "O", "O", "O", "O", "O", "O", "O", "O", "O", "O", "O", "Sc", "Sc", "Sc", "Sc", "Sc", "Sc", "P", "P", "P", "P", "P", "P", "O", "O", "O", "O", "O", "O", "O", "O", "O", "O", "O", "O", "O", "O", "O", "O", "O", "O", "Re", "Re", "Re", "Re", "Re", "Re", "Re", "Re", "Re", "Re", "Re", "Re", "Re", "Re", "Re", "Re", "Re", "Re", "Re", "Re", "Re", "Re", "Re", "Re", "Re", "Re", "Re", "Re", "Re", "Re", "Re", "Re", "Re", "Re", "Re", "Re", "Re", "Re", "Re", "Re", "Re", "Re", "Re", "Re", "Re", "Re", "Re", "Re", "Re", "Re", "Re", "Re", "Re", "Re", "Re", "Re", "Re", "Re", "Re", "Re", "Re", "Re", "Re", "Re"], "positions_angstrom": [[3.948, 0.001, 5.501], [3.948, 6.566, 5.501], [3.948, 13.131, 5.501], [3.288, 3.282, 5.5], [3.288, 9.847, 5.5], [3.288, 16.412, 5.5], [1.54, 3.284, 6.745], [1.54, 9.849, 6.745], [1.54, 16.414, 6.745], [5.697, 0.0, 6.744], [5.697, 6.565, 6.744], [5.697, 13.13, 6.744], [2.901, 0.0, 6.591], [2.901, 6.565, 6.591], [2.901, 13.13, 6.591], [1.876, 5.397, 6.571], [1.876, 11.962, 6.571], [1.876, 18.528, 6.571], [4.336, 3.283, 6.59], [4.336, 9.848, 6.59], [4.336, 16.413, 6.59], [1.878, 1.169, 6.576], [1.878, 7.734, 6.576], [1.878, 14.299, 6.576], [5.36, 2.115, 6.573], [5.36, 8.68, 6.573], [5.36, 15.245, 6.573], [5.359, 4.452, 6.573], [5.359, 11.017, 6.573], [5.359, 17.582, 6.573], [3.805, 19.693, 7.872], [3.805, 6.563, 7.872], [3.805, 13.128, 7.872], [3.431, 3.284, 7.872], [3.431, 9.849, 7.872], [3.431, 16.414, 7.872], [0.467, 19.694, 8.785], [0.467, 6.564, 8.785], [0.467, 13.129, 8.785], [0.98, 3.283, 8.785], [0.98, 9.848, 8.785], [0.98, 16.413, 8.785], [4.342, 0.0, 9.972], [4.342, 6.565, 9.972], [4.342, 13.13, 9.972], [2.895, 3.282, 9.972], [2.895, 9.848, 9.972], [2.895, 16.413, 9.972], [5.79, 3.282, 9.972], [5.79, 9.848, 9.972], [5.79, 16.413, 9.972], [1.447, 0.0, 9.972], [1.447, 6.565, 9.972], [1.447, 13.13, 9.972], [4.815, 4.47, 9.972], [4.815, 11.035, 9.972], [4.815, 17.6, 9.972], [2.422, 5.378, 9.972], [2.422, 11.943, 9.972], [2.422, 18.508, 9.972], [4.815, 2.095, 9.972], [4.815, 8.66, 9.972], [4.815, 15.225, 9.972], [2.422, 1.187, 9.972], [2.422, 7.752, 9.972], [2.422, 14.318, 9.972], [0.972, 3.27, 11.169], [0.972, 9.86, 11.169], [0.981, 16.411, 11.151], [0.463, 0.023, 11.16], [0.477, 6.569, 11.162], [0.466, 13.107, 11.162], [3.405, 3.276, 12.062], [3.406, 9.857, 12.065], [3.34, 16.405, 12.055], [3.811, 19.742, 12.074], [3.875, 6.576, 12.035], [3.822, 13.078, 12.077], [1.489, 3.299, 13.271], [1.494, 9.834, 13.276], [1.435, 16.413, 13.242], [5.7, 19.683, 13.276], [5.803, 6.567, 13.258], [5.722, 13.138, 13.269], [2.822, 19.668, 13.253], [2.926, 6.563, 13.241], [2.842, 13.159, 13.263], [4.355, 3.314, 13.272], [4.357, 9.821, 13.274], [4.34, 16.41, 13.223], [1.884, 1.193, 13.37], [1.931, 7.735, 13.28], [1.833, 14.31, 13.188], [5.271, 2.087, 13.375], [5.391, 8.679, 13.28], [5.331, 15.234, 13.197], [1.928, 5.395, 13.245], [1.899, 11.942, 13.391], [1.815, 18.514, 13.184], [5.394, 4.453, 13.276], [5.284, 11.042, 13.37], [5.32, 17.592, 13.183], [3.79, 19.511, 14.427], [3.974, 6.548, 14.365], [3.823, 13.317, 14.431], [3.325, 3.462, 14.399], [3.326, 9.69, 14.402], [3.412, 16.409, 14.437], [4.588, 16.439, 16.551], [1.781, 16.462, 16.572], [3.276, 13.906, 16.551], [4.664, 11.523, 16.612], [0.385, 14.056, 16.562], [1.697, 11.562, 16.562], [3.195, 9.132, 16.54], [4.535, 6.579, 16.498], [0.286, 9.063, 16.555], [1.684, 6.614, 16.579], [3.223, 4.034, 16.528], [4.71, 1.651, 16.61], [0.314, 4.16, 16.542], [1.742, 1.649, 16.569], [3.293, 18.969, 16.559], [0.413, 18.897, 16.565], [3.244, 17.277, 18.608], [0.326, 17.238, 18.588], [1.78, 14.788, 18.597], [3.198, 12.351, 18.609], [4.65, 14.803, 18.59], [0.313, 12.338, 18.603], [1.746, 9.869, 18.587], [3.206, 7.423, 18.584], [4.628, 9.865, 18.6], [0.284, 7.408, 18.58], [1.75, 4.941, 18.576], [3.208, 2.513, 18.604], [4.627, 4.969, 18.574], [0.331, 2.49, 18.6], [1.792, 19.712, 18.609], [4.673, 19.715, 18.609], [4.652, 16.462, 20.82], [1.757, 16.462, 20.82], [3.204, 14.0, 20.82], [4.652, 11.538, 20.82], [0.309, 14.0, 20.82], [1.757, 11.538, 20.82], [3.204, 9.076, 20.82], [4.652, 6.614, 20.82], [0.309, 9.076, 20.82], [1.757, 6.614, 20.82], [3.204, 4.152, 20.82], [4.652, 1.69, 20.82], [0.309, 4.152, 20.82], [1.757, 1.69, 20.82], [3.204, 18.923, 20.82], [0.309, 18.923, 20.82], [3.204, 17.282, 23.046], [0.309, 17.282, 23.046], [1.757, 14.82, 23.046], [3.204, 12.358, 23.046], [4.652, 14.82, 23.046], [0.309, 12.358, 23.046], [1.757, 9.896, 23.046], [3.204, 7.434, 23.046], [4.652, 9.896, 23.046], [0.309, 7.434, 23.046], [1.757, 4.973, 23.046], [3.204, 2.511, 23.046], [4.652, 4.973, 23.046], [0.309, 2.511, 23.046], [1.757, 19.744, 23.046], [4.652, 19.744, 23.046]]}, "run_times": ["search of a film's placings with PET-MAD (172 atoms): 147 s on 16 vCPUs (Intel Xeon).", "r²SCAN+rVV10 relaxation of a slab, 5 runs (64 to 172 atoms): 44 to 1,039 s each on 16 vCPUs (AMD EPYC, Intel Xeon).", "r²SCAN+rVV10 levels of a slab (172 atoms): 249 s on 16 vCPUs (Intel Xeon)."]}